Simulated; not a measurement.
{"step": "Ti(N(CH3)2)2Cl2* → Ti(CH3NCH2)(N(CH3)2)Cl2* + H*", "face": "Al₃Ti(110)", "about": "Part of a network of reactions for the thermal atomic layer deposition of Al3Ti on itself. The slab was cut from the crystal at rev-vdW-DF2's lattice (a = 3.833, c = 8.610 Å), and is 8.1 Å thick, with its lowest 57% of atoms held and Al outermost. In rev-vdW-DF2 it had the lowest surface energy of 23 endings of 9 low-index faces that aren't polar, each in its smallest cell, at chemical potentials midway between those of the film's equilibria with its two neighbouring solids. In rev-vdW-DF2's tests of this slab with Cl, CO and an adatom, a finer k-mesh than the energies' moved an energy of adsorption by up to 0.03 eV (1.9%), a wider cell (where the site was the same) by 0.007 eV (0.5%), and more held layers by 0.07 eV (4.5%), where the percentages are of those energies' mean size.", "method": "Plane-wave PAW DFT in our DFT code. rev-vdW-DF2 made the structures and vibrations, from starts that learned potentials proposed, and r²SCAN+rVV10, optB88-vdW and RPBE are single points on those structures. optB88-vdW is close kin to rev-vdW-DF2, so their agreement shows little, and RPBE has no dispersion, so it binds large fragments too weakly. A star marks what is adsorbed. Each fragment is alone in its cell on a clean face, where a film that grows is crowded and rough. Energies are electronic, with no zero-point energy unless they say so. The slab is Al66Ti18, with its lowest 48 atoms held, in a cell of 1.40 nm² by 25 Å, with a dipole correction. Its k-mesh is 2×2 shifted for structures and 3×3 shifted for energies, which are extrapolated from a Gaussian smearing of 0.2 eV. Each energy had a search for lower electronic states. rev-vdW-DF2's also tested for a magnet, and the other methods have spin only where it found one. Wavenumbers are with the slab held still, so by the reduced mass the stretch of a bond to one of its atoms is too low, by up to about half where that atom is much the lighter. Reactants and products are each at their lowest found, and apart, from runs that aren't among those timed here. For a metal complex that any cycle doses, a whole silane, H2, O2, O3 and N2O, that is only among the forms in which it lands from the gas. Free molecules and solids were relaxed in rev-vdW-DF2 too, in cells and meshes of their own, and each method has one cutoff for them and the slab. Atoms count as bonded within 1.22 times the sum of their covalent radii plus 0.1 Å, and hollows of different stacking aren't told apart.", "search": "The learned potential PET-MAD began 18 scans and 40 guesses with the bonds half made, and refined the lowest, which it also tried at 24 other places. Another learned potential climbed from 32 copies of the lowest tops. DFT tried 3 of the lowest paths, and a lower one may exist. Moves between sites and conformers are taken to be faster than the step. One calculator jumped between all these structures, which is the likely cause of any warning on its trajectory's energy.", "known_errors": ["Against 15 barriers of small molecules on Ru, Rh, Ir and NiAl, derived from measurements (three are those of functionals that match molecular beams, one of them RPBE), the mean absolute error was 0.41 eV (46% of the mean size) in rev-vdW-DF2, 0.50 (55%) in r²SCAN+rVV10, 0.35 (39%) in optB88-vdW and 0.16 (18%) in RPBE. On average rev-vdW-DF2 put the 7 from the gas 0.56 eV (77%) too low, the 5 splittings on the surface 0.29 eV (31%) too low and the 3 recombinations 0.28 eV (22%) too high. In rev-vdW-DF2, 29 differences between them of over 0.2 eV (0.87 on average) were 58% off, and 86% had the right sign. So rev-vdW-DF2 missed our pass mark (0.2 eV and 25%, with differences under 50% off and 85% right in sign). RPBE met it. Trends between faces are barely tested. No measured case had a halogen, a precursor or a large ligand, or was on Mo or a silicide.", "In all 26 whole reactions that were checked against tabulated enthalpies (of metal halides, carbonyls and RuO₄), all four methods put the way from the gaseous precursor to the film too far uphill, by a mean 1.6 to 1.9 eV a molecule (47% to 57% of the mean size). Their spread doesn't show this error, and how it's shared among the steps is unknown.", "A random 162 steps were searched again on PET-MAD alone, about three times as hard and from another seed. In rev-vdW-DF2 its top was over 0.1 eV lower (about 14% of a typical barrier) in 24, and that much higher in 11. Only 10 of the lower ones were converged saddles that lead to the products, and those were at most 0.5 eV lower.", "As a test of the program alone, VASP made r²SCAN+rVV10 single points on the same structures for 1099 steps of smaller fragments without spin. Its barriers differed from our DFT code's by a mean 0.004 eV (0.6% of their mean size), and by at most 0.03."], "outcome": "The top is a saddle that was converged on DFT's forces, with a negative curvature along its mode. DFT relaxations from its two sides gave the structures before and after it. Those could stop at 0.05 eV/Å, so either may be a shelf and no true minimum.", "top_above_the_reactants_eV": {"rev-vdW-DF2": 1.61, "r²SCAN+rVV10": 1.68, "optB88-vdW": 1.67, "RPBE": 1.71, "range": "0.10 eV, 6% of their mean size (0.07 eV without RPBE)"}, "top_above_the_free_molecule_eV": {"rev-vdW-DF2": -0.57, "r²SCAN+rVV10": -0.63, "optB88-vdW": -0.56, "RPBE": 1.54, "range": "2.17 eV, 263% of their mean size (0.07 eV without RPBE)", "signs": "differ, but only by RPBE's"}, "reaction_energy_eV": {"rev-vdW-DF2": 0.49, "r²SCAN+rVV10": 0.53, "optB88-vdW": 0.5, "RPBE": 0.61, "range": "0.12 eV, 23% of their mean size (0.04 eV without RPBE)", "signs": "agree"}, "rates": {"about": "By transition-state theory, at kT/h over the highest in free energy of the top and the two sides, with no tunnelling, diffusion or count of equivalent paths. Where two fragments meet, a constant is per site, and is to be multiplied by both coverages. The adsorbate's atoms vibrate harmonically on a rigid slab, with imaginary modes and those under 50 cm⁻¹ raised to that, which understates the entropy of what is loosely bound.", "°C": [200, 300, 400], "forward": {"rev-vdW-DF2_zero_point_change_to_the_top_eV": -0.21, "rev-vdW-DF2_prefactor_over_the_top_at_300_°C_per_s": "6.3e+12", "log10_rate_constant_per_s": {"rev-vdW-DF2": [-2.1, 0.6, 2.4], "r²SCAN+rVV10": [-2.9, -0.1, 1.9], "optB88-vdW": [-2.8, 0.0, 2.0], "RPBE": [-3.2, -0.3, 1.7], "range": [1.1, 0.9, 0.7], "range_without_RPBE": [0.8, 0.7, 0.5]}}, "backward": {"rev-vdW-DF2_zero_point_change_to_the_top_eV": -0.05, "rev-vdW-DF2_prefactor_over_the_top_at_300_°C_per_s": "1.1e+13", "log10_rate_constant_per_s": {"rev-vdW-DF2": [1.7, 3.7, 5.1], "r²SCAN+rVV10": [1.3, 3.4, 4.9], "optB88-vdW": [1.0, 3.2, 4.7], "RPBE": [1.9, 3.9, 5.3], "range": [0.9, 0.7, 0.6], "range_without_RPBE": [0.7, 0.5, 0.4]}}, "from_the_gas": {"about": "Of an ideal gas that is trapped at every collision, and then either leaves or takes this step, on 15 sites a nm².", "collisions_per_site_and_s_at_10_Pa": [5600.0, 5100.0, 4700.0], "log10_chance_per_collision": {"rev-vdW-DF2": [-1.6, -2.7, -3.5], "r²SCAN+rVV10": [-1.0, -2.2, -3.1], "optB88-vdW": [-1.6, -2.8, -3.5], "RPBE": [-24.0, -21.3, -19.3], "range": [23.0, 19.1, 16.2], "range_without_RPBE": [0.6, 0.6, 0.4]}}}, "in_rev-vdW-DF2": {"apart": {"Ti(N(CH3)2)2Cl2*": "Ti to 4 Al and 1 Ti; N to 1 Al (×2); Cl to 1 Al (×2)", "Ti(CH3NCH2)(N(CH3)2)Cl2*": "Ti to 4 Al and 1 Ti; C to 1 Al; N to 1 Al (×2); Cl to 1 Al (×2)", "H*": "H to 2 Al and 1 Ti"}, "along_the_path": {"before": {"eV_against_the_top_on_the_structures_mesh": -1.61, "parting_C11–H14_Å": 1.1, "bonded": "Ti to 4 Al and 1 Ti; N to 1 Al (×2); Cl to 1 Al (×2)"}, "top": {"eV_against_the_top_on_the_structures_mesh": 0.0, "parting_C11–H14_Å": 1.63, "bonded": "Ti to 4 Al and 1 Ti; N to 1 Al (×2); C to 1 Al; H to 1 Al; Cl to 1 Al (×2)"}, "after": {"eV_against_the_top_on_the_structures_mesh": -1.13, "parting_C11–H14_Å": 2.58, "bonded": "Ti to 4 Al and 1 Ti; N to 1 Al (×2); C to 1 Al; H to 2 Al and 1 Ti; Cl to 1 Al (×2)"}}, "at_the_top": {"bonds_to_the_slab_Å": {"Ti1–Ti(s)": [2.79], "Ti1–Al(s)": [2.88, 2.95, 2.96, 3.05], "N6–Al(s)": [1.97], "C11–Al(s)": [2.28], "H14–Al(s)": [1.78], "N15–Al(s)": [1.99], "Cl20–Al(s)": [2.46], "Cl21–Al(s)": [2.42]}, "own_bonds_Å": {"Ti1–N6": 2.29, "C2–N6": 1.48, "N6–C7": 1.49, "Ti1–N15": 2.24, "C11–N15": 1.47, "N15–C16": 1.49, "Ti1–Cl20": 2.39, "Ti1–Cl21": 2.4}, "bader_charge_e": -2.45, "bader_charges_e": {"Ti1": 1.3, "C2": 0.29, "N6": -1.34, "C7": 0.3, "C11": -0.09, "N15": -1.33, "C16": 0.29, "Cl20": -0.74, "Cl21": -0.75}, "work_function_eV": {"clean": 4.3, "with_it": 3.9}, "d_band_centre_of_the_bonded_atoms_when_clean_eV": 1.23, "largest_move_of_a_slab_atom_Å": 0.2, "wavenumbers_cm-1": "1303i 61 84 87 113 126 137 153 174 177 178 198 210 217 239 253 268 274 298 307 317 336 347 428 447 512 533 614 707 869 883 984 1009 1057 1066 1088 1095 1108 1122 1167 1193 1306 1385 1394 1414 1416 1421 1436 1439 1441 1447 1452 2864 2885 2896 2897 2928 2948 2951 2979 3021 3022 3049", "structure_Å": "Ti1 0.00 0.00 1.56; C2 2.79 1.18 2.66; H3 3.51 2.02 2.70; H4 3.24 0.38 2.05; H5 2.66 0.80 3.69; N6 1.50 1.63 2.10; C7 1.11 2.82 2.90; H8 0.83 2.54 3.92; H9 1.96 3.53 2.95; H10 0.27 3.36 2.44; C11 -3.00 -1.24 1.86; H12 -3.25 -0.25 2.26; H13 -3.60 -1.98 2.42; H14 -3.50 -0.55 0.47; N15 -1.56 -1.57 1.91; C16 -1.37 -2.62 2.95; H17 -0.38 -3.08 2.87; H18 -1.50 -2.20 3.96; H19 -2.13 -3.42 2.80; Cl20 -1.61 1.58 2.35; Cl21 1.56 -1.62 2.40; Ti(s) 0.18 0.03 -1.23; Al(s) -1.17 -2.16 0.05; Al(s) 1.57 2.10 0.18; Al(s) 1.59 -2.11 0.04; Al(s) -1.23 2.19 0.00; Al(s) -3.92 -2.23 0.03"}}, "run_times": ["a search for a fragment's poses with the learned potential PET-MAD (105 atoms): 1,803 s on 16 vCPUs (Intel Xeon).", "a search for a step's saddles with the learned potential PET-MAD (105 atoms): 1,173 s on 16 vCPUs (Intel Xeon).", "rev-vdW-DF2 search for a saddle and its ends in our DFT code, with the learned potential PET-MAD choosing the steps, 2 runs (105 atoms): 568 to 714 s each on 16 vCPUs (Intel Xeon).", "rev-vdW-DF2 relaxation of a slab in our DFT code (84 atoms): 22 s on 16 vCPUs (AMD EPYC).", "rev-vdW-DF2 single point on a slab in our DFT code, with a search for lower electronic states, 3 runs (84 to 105 atoms): 16 to 615 s each on 16 vCPUs (AMD EPYC, Intel Xeon).", "r²SCAN+rVV10 single point on a slab in our DFT code, with a search for lower electronic states, 2 runs (84 to 105 atoms): 87 to 141 s each on 16 vCPUs (AMD EPYC).", "optB88-vdW single point on a slab in our DFT code, with a search for lower electronic states, 2 runs (84 to 105 atoms): 23 to 93 s each on 16 vCPUs (AMD EPYC, Intel Xeon).", "RPBE single point on a slab in our DFT code, with a search for lower electronic states, 2 runs (84 to 105 atoms): 21 to 193 s each on 16 vCPUs (AMD EPYC, Intel Xeon).", "searches for saddles and their ends with a learned potential, and not DFT (105 atoms): 16 s on one shared H100.", "rev-vdW-DF2 force constants of an adsorbate by finite differences in our DFT code, 4 runs (105 atoms): 348 to 721 s each on 16 vCPUs (AMD EPYC, Intel Xeon)."]}